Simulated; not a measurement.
{"formula": "Fe2RhO", "space_group": "P3m1", "property": "magnetic ground state among collinear orders", "method": {"name": "r²SCAN", "program": "our DFT code", "known_error": "On metals of V to Ni other than oxides and halides in our tests, it told rightly whether a magnet has a net moment or is an antiferromagnet in 82 of 96, made strong magnets' net moments 14% too large on average, and gave moments to 13 of 22 that have no magnetic order. Its competing phases and elements may have used any of our builds. Put on one zero, their energies agreed within 0.13 meV per atom in nine of ten, but about one magnetic run in fifty ended in another state."}, "notes": ["The moments are spins alone, and a site's is that within a sphere whose radius is about 0.4 of its atom's shortest bond.", "A label such as Fe1 counts that element's sites, in the structure's order.", "Plain r²SCAN's moments in the antiferromagnetic metals that we tested were about right where the measured ones are large, but 1 to 2 μB too high where those are about 2 μB or less. Plain r²SCAN also gives moments, small or large, to many metals that have no magnetic order."], "caution": "Some of these results are doubtful; see the notes after them.", "values": {"magnetic_order": "antiferromagnetic", "kind_of_order_is_decided_in_this_method": true, "net_moment_μB_per_formula_unit": 0.0, "site_moments_μB": {"Fe1": [2.97, -2.97], "Fe2": [3.37, -3.37], "Rh": [0.92, -0.92], "O": [0.17, -0.17]}, "list_of_orders": [{"order": "the ground state's order (spins opposed in none of the Fe1–Fe1 pairs at 2.85 Å, all of the Fe1–Fe2 pairs at 3.42 Å and none at 4.36 Å)", "energy_meV_per_magnetic_atom": -37}, {"order": "parallel spins", "energy_meV_per_magnetic_atom": 0}, {"order": "spins opposed in none of the Fe1–Fe1 pairs at 2.85 Å, all of the Fe1–Fe2 pairs at 3.42 Å and all at 4.36 Å", "energy_meV_per_magnetic_atom": 45}]}, "structure": {"cell": {"a": 2.822, "c": 7.063}, "sites": [["Fe", "1a", 0, 0, 0], ["Fe", "1b", "1/3", "2/3", 0.426], ["Rh", "1c", "2/3", "1/3", 0.7146], ["O", "1a", 0, 0, 0.2635]], "relaxed_in": "r²SCAN", "starting_structure": "a calculated one from the Open Quantum Materials Database"}, "ground_state": {"method": "r²SCAN", "program": "our DFT code", "energy_above_hull_meV_per_atom": 229}, "repeats": [{"of": "relaxation and ground state", "report": ["VASP relaxed Fe₂RhO again in r²SCAN, from our DFT code's structure but with its own starting spins, with VASP's own PAW files and energies of the elements. Our DFT code's values are in brackets.", "It has space group P3m1, with a = 2.812 Å (2.822 Å), c = 7.085 Å (7.063 Å), and no atom shifted by more than 0.006 Å within the cell.", "Formation energy: −0.622 eV per atom (−0.615).", "Volume: 12.12 Å³ per atom (12.18).", "Gap: 0.00 eV (0.00).", "Net moment: 0.00 μB per formula unit (0.00).", "Largest site moment: 3.37 μB (3.37).", "Magnetism: antiferromagnetic, with no net moment. Spins are parallel out to 2.81 Å, and opposed in all of the Fe1–Fe2 pairs at 3.42 Å and in none at 4.39 Å. The spins form (001) layers 3.0 to 4.1 Å apart, two up and two down. The moments within atomic spheres, whose radii are about 0.4 of each atom's shortest bond and so grow with it, are Fe1 ±2.97, Fe2 ±3.37, Rh ±0.83, O ±0.17 μB.", "This is the lowest state found from 11 collinear starts. On the structure relaxed from parallel spins, rougher runs with fewer k-points give the states these energies in meV per Fe, by the share of pairs that are opposed: this order (none of Fe1–Fe1 at 2.85 Å, all of Fe1–Fe2 at 3.42 Å and none at 4.35 Å), −35; parallel, 0; none of Fe1–Fe1 at 2.85 Å, all of Fe1–Fe2 at 3.42 Å and all at 4.35 Å, +43. With each relaxed and with the full k-points, this state lies 47 meV per Fe below parallel spins. The list leaves out further states, from +94 up."], "run_times": {"this_calculation": ["VASP, r²SCAN single point, 7 runs (light settings): from 86 s (4 atoms, 147 k-points, spin-polarised) to 9.5 min (8 atoms, 288 k-points, spin-polarised) on 4 vCPUs (AMD EPYC), summing to 31 min.", "VASP, r²SCAN single point, 6 runs (spin-polarised): from 4.7 min (8 atoms, 288 k-points, light settings) to 22 min (16 atoms, 144 k-points, light settings) on 16 vCPUs (AMD EPYC), summing to 59 min.", "The learned potential PET-OMat, finite-difference Hessian to precondition DFT's relaxation, 5 runs: from 8 s (4 atoms) to 13 s (8 atoms) on 4 vCPUs (AMD EPYC), summing to 50 s.", "VASP, r²SCAN relaxation, 5 runs (spin-polarised): from 5.0 min (4 atoms, 540 k-points, 3 steps) to 19 min (8 atoms, 324 k-points, 4 steps) on 16 vCPUs, summing to 55 min.", "VASP, r²SCAN single point with band energies (8 atoms, 576 k-points, bands at 168 k-points, spin-polarised): 17 min on 16 vCPUs (AMD EPYC).", "Together these used 37 vCPU-hours."]}}], "notes_on_the_results": {"notes": ["By their coarse meshes of k-points, the list's energies can be several meV off.", "Spins are parallel out to 2.82 Å, and opposed in all of the Fe1–Fe2 pairs at 3.42 Å and in none at 4.37 Å. The spins form (001) layers 3.0 to 4.1 Å apart, two up and two down.", "This is the lowest state found from 11 collinear starts. The list's distances and energies, per Fe, are from rougher runs with fewer k-points, on the structure relaxed from parallel spins. With the two compared states relaxed and with the full k-points, this state lies 45 meV per Fe below parallel spins. The list leaves out further states, from +95 up.", "The ground state leaves out spin–orbit coupling, which is strong on Rh, and can change or remove the moments, and with them the order and any gap."]}}